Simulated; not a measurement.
{"formula": "V3Fe2Al2", "space_group": "R-3m", "property": "magnetic ground state among collinear orders", "method": {"name": "r²SCAN", "program": "dft", "known_error": "On metals of V to Ni other than oxides and halides in our tests, it told rightly whether a magnet has a net moment or is an antiferromagnet in 82 of 96, made strong magnets' net moments 14% too large on average, and gave moments to 13 of 22 that have no magnetic order. Its competing phases and elements may have used any of our builds. Put on one zero, their energies agreed within 0.13 meV per atom in nine of ten, but about one magnetic run in fifty ended in another state."}, "notes": ["The moments are spins alone, and a site's is that within a sphere whose radius is about 0.4 of its atom's shortest bond.", "A label such as V1 counts that element's sites, in the structure's order.", "r²SCAN puts the magnetic metals Cr, Fe and Co too low in energy beside many of their compounds, so one that has been made can seem unstable, most of all where that element is among its competing phases.", "Plain r²SCAN's moments in the antiferromagnetic metals that we tested were about right where the measured ones are large, but 1 to 2 μB too high where those are about 2 μB or less. Plain r²SCAN also gives moments, small or large, to many metals that have no magnetic order."], "caution": "Some of these results are doubtful; see the notes after them.", "structure": {"cell": {"a": 4.182, "c": 17.776}, "sites": [["V", "3a", 0, 0, 0], ["V", "6c", 0, 0, 0.1504], ["Fe", "6c", 0, 0, 0.284], ["Al", "6c", 0, 0, 0.4236]], "relaxed_in": "r²SCAN", "starting_structure": "a calculated one from the Alexandria database"}, "values": {"magnetic_order": "antiferromagnetic", "kind_of_order_is_decided_in_this_method": true, "net_moment_μB_per_formula_unit": 0.0, "site_moments_μB": {"V1": [1.19, -1.19], "V2": [1.13, -1.13], "Fe": [1.65, -1.65]}, "list_of_orders": [{"order": "the ground state's order (spins opposed in all of the Fe–V2 pairs at 2.37 Å, all of the V2–V2 pairs at 2.48 Å and all of the Fe–V1 pairs at 2.57 Å)", "energy_meV_per_magnetic_atom": -55}, {"order": "spins opposed in all of the Fe–V2 pairs at 2.37 Å and all of the V2–V2 pairs at 2.48 Å (0.9 μB on only 2/3 of the V and 1.3 μB on Fe)", "energy_meV_per_magnetic_atom": -26}, {"order": "spins opposed in none of the Fe–V2 pairs at 2.37 Å and all of the V2–V2 pairs at 2.48 Å (0.4 μB on only 2/3 of the V and 0.6 μB on Fe)", "energy_meV_per_magnetic_atom": -2.7}, {"order": "no moments", "energy_meV_per_magnetic_atom": 0}]}, "ground_state": {"method": "r²SCAN", "program": "dft", "energy_above_hull_meV_per_atom": 32}, "notes_on_the_results": {"notes": ["By their coarse meshes of k-points, the list's energies can be several meV off.", "Spins are opposed in all of the Fe–V2 pairs at 2.37 Å and in all of the V2–V2 pairs at 2.48 Å.", "This is the lowest state found from 22 collinear starts. The list's distances and energies, per V or Fe atom, are from rougher runs with fewer k-points, on one structure close to the final one. With the two compared states relaxed and with the full k-points, this state lies 22 meV per V or Fe atom below the state without moments."]}}